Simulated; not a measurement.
{"property": "hyperfine couplings of a paramagnetic defect, as ESR and ENDOR would see them", "host": "α-quartz SiO₂", "formula": "SiO2", "defect": "C on a site of Si next to Zr on a site of Si", "symbol": "C_Si–Zr_Si", "charge": 1, "spin_S": "1/2", "method": "Every coupling is calculated by DFT, and not measured, in the plane-wave PAW program VASP 6.6.1 (a patched build), with the tensors as in Szász, Hornos, Marsman and Gali (Phys. Rev. B 88, 075202). Each is under its method's name: the screened hybrid HSE06; DD-PBE0, an unscreened hybrid with a share of 1/ε∞ = 0.417 of exact exchange (with ε∞ from r²SCAN in our DFT code); the meta-GGA r²SCAN; or the GGA PBEsol. With less exact exchange a trapped carrier tends to spread further. The cell has 144 sites, on r²SCAN's lattice from our DFT code, with the Γ point alone, a cutoff of 400 eV and the PAW files C, O, Si_GW and Zr_sv_GW. The starting structure and the spin came from an earlier search over sites, shapes and spins, in r²SCAN and HSE06 in our DFT code. HSE06 relaxed it at that spin, aiming at forces under 0.05 eV/Å. Each method was then made self-consistent at that one structure and spin, from HSE06's orbitals. The contact term includes VASP's perturbative term for the core's polarisation at C and O, which VASP finds with a GGA's potential in every method. It leaves out the frozen core's polarisation at Si and Zr. The calculation is scalar-relativistic, with no spin–orbit coupling, and so has no g shift and no orbital term. It has no vibrations either. Nuclear spins, moments and abundances are from EasySpin's table, after Stone (IAEA INDC(NDS)-0658 and 0650).", "lab_check": "For nuclei other than transition-metal guests' own, the method passed its check against 73 measured couplings of 45 centres: HSE06's median error in a coupling's size was 7%, with 65 within 30%. DD-PBE0's was 7%, r²SCAN's 10% and PBEsol's 19%. HSE06's median error in 16 measured quadrupole couplings' sizes was 8%, and 58 of 71 centres had the point group of their source's model. Signs weren't checked, and many of the measured values were read from abstracts or from others' tables. Another 8 measured centres have no finished calculation.", "known_error": "In tests in HSE06 on a few centres, the largest coupling of the atom with the most spin changed by up to 7% in a cell twice as large (5 centres, in SiC, AlN, Si₃N₄ and HfO₂), by up to 3% with a higher cutoff and finer grids (9 centres), and by under 1% when relaxed further (10). In the first two of those tests, weaker couplings changed by up to 11% and 6%. All of those were at the Γ point. For five more centres in smaller cells of InGaZnO₄, In₂O₃ and ZnO, three of them at a mean-value point, the higher cutoff and finer grids changed none by over 4%. In narrower gaps the spin reaches further, and the errors are larger: for Se⁺ in Si, in PBEsol, 512 sites on a mesh changed the nearest Si's coupling by about 20%, and a weaker one by over a factor of two. Each PAW file was tested on a few small radicals or free ions, against all-electron X2C in PySCF in the same functional, with the coupling's operator by our own code. Each isotope below has VASP's error in a for the worst test with s-like spin, and for the worst with pure p or d spin, whose a comes from polarisation alone, where there was such a test. Those errors are percentages of the all-electron HSE06 value, and a positive one lies on the side away from zero. With p or d spin, much of r²SCAN's and PBEsol's difference from HSE06 in a is this error in the core's treatment, so b and the atoms' spins compare the functionals more fairly. The field gradients weren't tested in that way. Quadrupole couplings of B, Zn, Ga, Ge and In may be somewhat off. Searching 61 defects again, with three times the random moves, found a lower state at 7 of their 183 stable charges (4%).", "definitions": "Couplings are for H = S·A·I, with the state's whole spin S, and include the sign of the isotope's magnetic moment. The isotropic part a is the contact term. The axial part b is half of the dipolar principal value of largest size, so an axial tensor has a + 2b along its axis and a − b across it. At g = 2, 28.0 MHz splits a line by 1 mT. Vzz is the electric field gradient's principal value of largest size, and η is |Vxx − Vyy|/|Vzz|. In the methods other than HSE06, b and Vzz are from the principal values whose axes lie nearest to HSE06's. An atom's spin is the net spin, in electrons, of all the space that is nearer to it than to any other atom, so a vacancy's is shared among its neighbours. The parts by angular momentum are those within its PAW sphere, which misses much of a diffuse orbital and can take in some of a neighbour's. Places are in Å from the defect's middle. They and the axes are in the Cartesian frame of the primitive cell below. A small v is a vacancy.", "notes": ["A small a of Zr is rough, and wasn't used in finding the point group. The couplings were calculated with VASP's fine grid doubled. "], "structure_in_HSE06": {"in_words": "One Zr lies 0.36 Å from a 4-fold site of Si, with 4 O at 1.90 to 2.07 Å. One C lies 0.96 Å from a 4-fold site of Si, with 3 O at 1.25 to 1.30 Å. Those two atoms are 3.13 Å apart.", "atoms_as_element_x_y_z_spin": ["Zr -1.40 0.17 0.68 0.00", "C 1.40 -0.17 -0.68 0.00", "O 0.58 -0.28 0.26 0.00", "O 2.57 0.31 -0.48 0.00", "O 1.07 -0.56 -1.87 0.01", "O -2.22 -1.30 1.56 0.00", "O -1.44 1.46 2.08 0.00", "O -2.70 0.77 -0.57 0.00", "O -0.06 1.89 -1.36 0.91"]}, "spin_on_all_atoms_by_element": {"HSE06": {"C": 0.0, "O": 1.01, "Si": -0.01, "Zr": 0.0}, "DD-PBE0": {"C": 0.0, "O": 1.01, "Si": -0.01, "Zr": 0.0}, "r²SCAN": {"C": 0.0, "O": 1.01, "Si": -0.01, "Zr": 0.0}, "PBEsol": {"C": 0.0, "O": 1.01, "Si": -0.01, "Zr": 0.0}}, "isotopes": {"¹³C": {"I": "1/2", "γ/2π_MHz/T": 10.708, "natural_abundance_percent": 1.07, "tests_on_radicals": {"with s-like spin": {"all_electron_a_in_HSE06_MHz": 288, "VASP's_error_percent": {"HSE06": 1, "r²SCAN": 9, "PBEsol": 5}}, "with pure p spin": {"all_electron_a_in_HSE06_MHz": 83.2, "VASP's_error_percent": {"HSE06": 5, "r²SCAN": 40, "PBEsol": 19}}, "VASP's_error_in_b_in_HSE06_percent": 3}}, "⁹¹Zr": {"I": "5/2", "γ/2π_MHz/T": -3.975, "Q_barn": -0.176, "natural_abundance_percent": 11.22, "tests_on_radicals": {"with pure d spin": {"all_electron_a_in_HSE06_MHz": 241, "VASP's_error_percent": {"HSE06": 16, "r²SCAN": 58}}, "with s-like spin": {"all_electron_a_in_HSE06_MHz": -255, "VASP's_error_percent": {"HSE06": -12, "r²SCAN": -9, "PBEsol": -10}}, "VASP's_error_in_b_in_HSE06_percent": 0}}, "¹⁷O": {"I": "5/2", "γ/2π_MHz/T": -5.774, "Q_barn": -0.0256, "natural_abundance_percent": 0.038, "tests_on_radicals": {"with s-like spin": {"all_electron_a_in_HSE06_MHz": -275, "VASP's_error_percent": {"HSE06": 3, "r²SCAN": 15, "PBEsol": 6}}, "with pure p spin": {"all_electron_a_in_HSE06_MHz": -58.8, "VASP's_error_percent": {"HSE06": 5, "r²SCAN": 69, "PBEsol": 19}}, "VASP's_error_in_b_in_HSE06_percent": 2}}, "²⁹Si": {"I": "1/2", "γ/2π_MHz/T": -8.465, "natural_abundance_percent": 4.6832, "tests_on_radicals": {"with s-like spin": {"all_electron_a_in_HSE06_MHz": -416, "VASP's_error_percent": {"HSE06": 1, "r²SCAN": -5, "PBEsol": 2}}, "with pure p spin": {"all_electron_a_in_HSE06_MHz": -145, "VASP's_error_percent": {"HSE06": 3, "r²SCAN": -15, "PBEsol": 8}}, "VASP's_error_in_b_in_HSE06_percent": -1}}}, "about_the_shells": "No symmetry was imposed on the runs. The approximate point group has those of the crystal's operations that keep the nearby atoms within 0.07 Å (0.2 Å in a flexible network, if its bonds match), and the main spins and their couplings within 15%, in HSE06 or on a mesh if one was run. Spins and tensors are averaged over it, since the supercell and its k-point often have less symmetry than the defect. Where they split like nuclei by more than that, the group found is too low. A shell is the nuclei of one element that lie about as far from the defect's middle and whose principal values match within about 5% of the largest, by symmetry or by chance. Its values are their mean, and its place, neighbours and axis are those of one of them. Only the defect's own atoms, those with the most spin and the most strongly coupled are given, and none that lies nearly as close to the defect's image in the next cell. The values are for one frozen structure, whose spin can be gathered on fewer atoms than ESR finds. A real centre that hops or tunnels between like distortions shows their average, and one on another of the host's sites may differ.", "approximate_point_group": "C1", "shells": [{"nucleus": "¹³C", "count": 1, "role": "the defect's own", "place_Å": "1.40 -0.17 -0.68", "from_the_nearest_atom_with_the_most_spin_Å": 2.61, "neighbours": "3 O at 1.25 to 1.30 Å", "spin_on_each_atom": {"HSE06": 0.001, "DD-PBE0": 0.0, "r²SCAN": 0.001, "PBEsol": 0.001}, "isotropic_a_MHz": {"HSE06": -0.25, "DD-PBE0": -0.23, "r²SCAN": -0.33, "PBEsol": -0.42}, "core's_part_of_a_in_HSE06_MHz": 0.03, "axial_b_MHz": {"HSE06": 1.03, "DD-PBE0": 1.04, "r²SCAN": 1.01, "PBEsol": 0.93}, "principal_values_in_HSE06_MHz": [1.8, -1.38, -1.18], "axis_of_b_in_HSE06": "-0.58 0.74 -0.34"}, {"nucleus": "⁹¹Zr", "count": 1, "role": "the defect's own", "place_Å": "-1.40 0.17 0.68", "from_the_nearest_atom_with_the_most_spin_Å": 2.98, "neighbours": "4 O at 1.90 to 2.07 Å", "spin_on_each_atom": {"HSE06": -0.001, "DD-PBE0": -0.001, "r²SCAN": -0.002, "PBEsol": -0.002}, "isotropic_a_MHz": {"HSE06": 0.8, "DD-PBE0": 0.65, "r²SCAN": 0.76, "PBEsol": 0.95}, "axial_b_MHz": {"HSE06": -0.08, "DD-PBE0": -0.08, "r²SCAN": -0.07, "PBEsol": -0.06}, "principal_values_in_HSE06_MHz": [0.91, 0.84, 0.64], "axis_of_b_in_HSE06": "0.72 0.22 -0.66", "quadrupole_coupling_eQVzz/h_MHz": {"HSE06": 30.9, "DD-PBE0": 31.7, "r²SCAN": 30.8, "PBEsol": 28.4}, "η_in_HSE06": 0.31}, {"nucleus": "¹⁷O", "count": 1, "role": "the one with the most spin in HSE06", "place_Å": "-0.06 1.89 -1.36", "neighbours": "1 Si at 1.68 Å", "spin_on_each_atom": {"HSE06": 0.91, "DD-PBE0": 0.939, "r²SCAN": 0.875, "PBEsol": 0.784}, "spin_in_its_sphere_in_HSE06": {"s": 0.012, "p": 0.714}, "isotropic_a_MHz": {"HSE06": -42.6, "DD-PBE0": -53.9, "r²SCAN": -96.0, "PBEsol": -23.6}, "core's_part_of_a_in_HSE06_MHz": 112, "axial_b_MHz": {"HSE06": -134, "DD-PBE0": -137, "r²SCAN": -130, "PBEsol": -114}, "principal_values_in_HSE06_MHz": [-310, 91.9, 90.0], "axis_of_b_in_HSE06": "-0.32 0.80 0.51", "quadrupole_coupling_eQVzz/h_MHz": {"HSE06": -15.4, "DD-PBE0": -15.9, "r²SCAN": -14.8, "PBEsol": -12.8}, "η_in_HSE06": 0.5}, {"nucleus": "²⁹Si", "count": 1, "place_Å": "-0.76 2.59 -2.71", "from_the_nearest_atom_with_the_most_spin_Å": 1.68, "neighbours": "4 O at 1.60 to 1.68 Å", "spin_on_each_atom": {"HSE06": -0.007, "DD-PBE0": -0.006, "r²SCAN": -0.011, "PBEsol": -0.009}, "spin_in_its_sphere_in_HSE06": {"s": -0.004, "p": -0.01, "d": 0.001}, "isotropic_a_MHz": {"HSE06": 38.2, "DD-PBE0": 39.6, "r²SCAN": 40.1, "PBEsol": 37.4}, "axial_b_MHz": {"HSE06": -0.93, "DD-PBE0": -0.8, "r²SCAN": -0.75, "PBEsol": -0.79}, "principal_values_in_HSE06_MHz": [39.4, 38.8, 36.3], "axis_of_b_in_HSE06": "0.43 -0.39 0.82"}, {"nucleus": "¹⁷O", "count": 1, "place_Å": "-1.66 3.72 -2.02", "from_the_nearest_atom_with_the_most_spin_Å": 2.52, "neighbours": "2 Si at 1.60 to 1.63 Å", "spin_on_each_atom": {"HSE06": 0.06, "DD-PBE0": 0.043, "r²SCAN": 0.081, "PBEsol": 0.116}, "spin_in_its_sphere_in_HSE06": {"s": 0.001, "p": 0.056}, "isotropic_a_MHz": {"HSE06": -2.97, "DD-PBE0": -4.71, "r²SCAN": -6.72, "PBEsol": -1.0}, "core's_part_of_a_in_HSE06_MHz": 9.47, "axial_b_MHz": {"HSE06": -11.6, "DD-PBE0": -8.72, "r²SCAN": -15.0, "PBEsol": -19.5}, "principal_values_in_HSE06_MHz": [-26.2, 8.68, 8.64], "axis_of_b_in_HSE06": "0.58 -0.58 0.58", "quadrupole_coupling_eQVzz/h_MHz": {"HSE06": -4.99, "DD-PBE0": -5.23, "r²SCAN": -4.57, "PBEsol": -4.26}, "η_in_HSE06": 0.5}, {"nucleus": "¹⁷O", "count": 1, "place_Å": "1.07 -0.56 -1.87", "from_the_nearest_atom_with_the_most_spin_Å": 2.74, "neighbours": "1 C at 1.30 Å and 1 Si at 1.69 Å", "spin_on_each_atom": {"HSE06": 0.013, "DD-PBE0": 0.011, "r²SCAN": 0.015, "PBEsol": 0.017}, "spin_in_its_sphere_in_HSE06": {"s": 0.001, "p": 0.009}, "isotropic_a_MHz": {"HSE06": -9.24, "DD-PBE0": -9.0, "r²SCAN": -10.9, "PBEsol": -9.1}, "core's_part_of_a_in_HSE06_MHz": 1.43, "axial_b_MHz": {"HSE06": -2.29, "DD-PBE0": -2.05, "r²SCAN": -2.67, "PBEsol": -2.85}, "principal_values_in_HSE06_MHz": [-13.8, -7.04, -6.88], "axis_of_b_in_HSE06": "-0.43 0.89 -0.17", "quadrupole_coupling_eQVzz/h_MHz": {"HSE06": -8.88, "DD-PBE0": -9.11, "r²SCAN": -8.75, "PBEsol": -8.33}, "η_in_HSE06": 0.8}, {"nucleus": "²⁹Si", "count": 1, "place_Å": "-1.64 4.86 -0.86", "from_the_nearest_atom_with_the_most_spin_Å": 3.4, "neighbours": "4 O at 1.60 to 1.63 Å", "spin_on_each_atom": {"HSE06": 0.0, "DD-PBE0": -0.001, "r²SCAN": 0.0, "PBEsol": 0.0}, "isotropic_a_MHz": {"HSE06": 1.55, "DD-PBE0": 1.43, "r²SCAN": 2.08, "PBEsol": 1.91}, "axial_b_MHz": {"HSE06": -0.5, "DD-PBE0": -0.47, "r²SCAN": -0.54, "PBEsol": -0.57}, "principal_values_in_HSE06_MHz": [2.13, 1.99, 0.54], "axis_of_b_in_HSE06": "-0.46 0.87 0.17"}, {"nucleus": "²⁹Si", "count": 1, "place_Å": "-1.65 0.28 -4.55", "from_the_nearest_atom_with_the_most_spin_Å": 3.91, "neighbours": "4 O at 1.61 to 1.62 Å", "spin_on_each_atom": {"HSE06": 0.0, "DD-PBE0": 0.0, "r²SCAN": 0.0, "PBEsol": 0.0}, "isotropic_a_MHz": {"HSE06": 1.08, "DD-PBE0": 0.9, "r²SCAN": 1.63, "PBEsol": 2.15}, "axial_b_MHz": {"HSE06": -0.25, "DD-PBE0": -0.25, "r²SCAN": -0.24, "PBEsol": -0.25}, "principal_values_in_HSE06_MHz": [1.37, 1.29, 0.58], "axis_of_b_in_HSE06": "0.42 0.39 0.82"}], "agreement_between_methods": {"about": "Each is against HSE06. The overlap is 1 − Σ|s − s′|/Σ(|s| + |s′|) over all atoms, and is 1 where their spins are the same. The counts and the mean are over the shells above that have a principal value of 5 MHz or more in HSE06, and the mean is of the changes' sizes, in the principal value whose axis lies nearest to that of HSE06's largest.", "DD-PBE0": {"overlap_of_the_atoms'_spins": 0.97, "shells_with_the_same_sign_of_a": "4 of 4", "same_strongest_shell": true, "mean_change_in_the_largest_principal_value_percent": 7}, "r²SCAN": {"overlap_of_the_atoms'_spins": 0.96, "shells_with_the_same_sign_of_a": "4 of 4", "same_strongest_shell": true, "mean_change_in_the_largest_principal_value_percent": 19}, "PBEsol": {"overlap_of_the_atoms'_spins": 0.87, "shells_with_the_same_sign_of_a": "4 of 4", "same_strongest_shell": true, "mean_change_in_the_largest_principal_value_percent": 20}}, "host_crystal": {"space_group": "P3_221", "primitive_cell_Å": ["4.9192 0.0000 0.0000", "-2.4596 4.2602 0.0000", "0.0000 0.0000 5.4160"], "supercell_matrix": [[-2, 1, 0], [-2, -3, 0], [2, 1, 2]], "nearest_image_Å": 13}, "run_times": ["a rough start in PBEsol or PBEsol+U, an HSE06 relaxation, and the couplings in HSE06 and then in the three other methods, in VASP (144 atoms): 9,780 s on 16 vCPUs (AMD EPYC)."]}